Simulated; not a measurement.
{"formula": "Ni0.125Mg0.875MoO4", "space_group": "P2/c", "property": "random alloy", "of": {"alloy": "Ni1-xMgxMoO4", "x": 0.875}, "method": {"name": "r²SCAN+U (U = 2.4 eV on Ni and 2.7 eV on Mo) on a special quasirandom cell of 96 atoms, at 0 K and without the entropy of mixing; the gap is HSE06's without spin–orbit coupling, from that cell's highest filled level to its lowest empty one", "program": "The DFT code, and icet 4.0 for the arrangement", "known_error": "In our tests on 44 magnetic insulators of 3d metals, HSE06 missed the measured gap, mostly an edge of absorption, by 0.7 eV on average, and was usually too wide."}, "notes": ["The gap is that of one small arrangement, whose outermost levels may lie on a few atoms, so it can differ in a larger cell.", "In our tests two codes' mixing energies differed by up to 1.3 meV per atom, which here would be 0.07 eV in the interaction parameter.", "r²SCAN+U can choose the wrong magnetic order for an end member, or give one to a crystal that really has none.", "The cell holds only 2 Ni atoms, so it is a rough stand-in for a random alloy.", "The distances are means over each shared site's 6 nearest atoms.", "The formation energy is relative to hcp Mg, Ni's fitted energy, Mo's fitted energy and O₂'s fitted energy."], "values": {"band_gap_eV": 3.75, "mixing_energy_meV_per_atom": 0.4, "interaction_parameter_eV_per_shared_site": 0.02, "formation_energy_eV_per_atom": -2.316, "net_spin_moment_μB_per_atom": 0.0, "mean_sizes_of_spin_moments_in_atomic_spheres_μB": {"Ni": 1.7}, "density_g_per_cm3": 4.81, "volume_Å3_per_atom": 10.85, "volume_above_vegards_law_percent": 0.0, "mean_nearest_neighbour_distances_Å": {"Ni–O": 2.07, "Mg–O": 2.09}}, "structure": {"cell": {"a": 4.68, "b": 5.692, "c": 4.886, "beta": 90.07}, "sites": [[{"Ni": 0.125, "Mg": 0.875}, "2e", 0, 0.1742, 0.25], ["Mo", "2f", 0.5, 0.6887, 0.25], ["O", "4g", 0.2435, 0.1218, 0.9027], ["O", "4g", 0.2834, 0.3929, 0.4395]], "relaxed_in": "r²SCAN+U", "starting_structure": "one between the relaxed NiMoO4 and MgMoO4, both begun in the structure of NiMoO4, which is a calculated one from the Materials Project"}, "ground_state": {"method": "r²SCAN+U", "program": "dft", "energy_above_hull_meV_per_atom": 0}, "notes_on_the_results": {"notes": ["The cell's spins were started in the antiferromagnetic order that was found for NiMoO4. No other start was tried, so a lower state may exist, and a real alloy's spins may be disordered. The mixing energy is taken from each end member's own lowest state, which for MgMoO4 has no moments.", "The structure is the supercell's average, in NiMoO4's symmetry, and the atoms lie up to 0.06 Å from its sites. A learned potential took the relaxation's first steps, and DFT finished it."]}, "run_times": {"this_property": ["r²SCAN+U single point, 14 runs: from 7 s (12 atoms, 72 k-points, light settings) to 2.0 min (24 atoms, 150 k-points, spin-polarised) on 4 vCPUs, summing to 5.0 min.", "r²SCAN+U single point, 7 runs (spin-polarised): from 7 s (24 atoms, 45 k-points, light settings) to 14 s (12 atoms, 300 k-points) on 16 vCPUs, summing to 65 s.", "r²SCAN+U relaxation (12 atoms, 72 k-points, spin-polarised, 7 steps): 22 s on 4 vCPUs (Intel Xeon 6975P-C).", "r²SCAN+U single point with band energies, 2 runs (24 atoms, 150 k-points, spin-polarised): 24 s (bands at 91 k-points) and 65 s (bands at 50 k-points) on 16 vCPUs.", "r²SCAN+U single point with band energies (24 atoms, 150 k-points, bands at 30 k-points, spin-polarised): 4 s on one H100 GPU.", "The learned potential PET-MAD, first guess at the structure, which DFT may not use (12 atoms): 15 s on 4 vCPUs (AMD EPYC).", "r²SCAN+U single point, 2 runs (12 atoms): 12 s (72 k-points, spin-polarised) and 18 s (300 k-points) on 4 vCPUs (Intel Xeon).", "r²SCAN+U single point (96 atoms, 4×4×4 k-mesh, spin-polarised): 7.2 min on 16 vCPUs (Intel Xeon).", "r²SCAN+U relaxation (12 atoms, 72 k-points, 6 steps): 17 s on 4 vCPUs (Intel Xeon).", "r²SCAN+U relaxation (96 atoms, 12 k-points, spin-polarised, 5 steps): 2.9 min on 16 vCPUs (Intel Xeon).", "r²SCAN+U single point with band energies, 3 runs: from 7 s (12 atoms, 300 k-points, bands at 139 k-points) to 10 min (96 atoms, 4×4×4 k-mesh, bands at 36 k-points, spin-polarised) on 16 vCPUs, summing to 15 min.", "r²SCAN+U single point with band energies, 2 runs (12 atoms, 300 k-points): 16 s (bands at 17 k-points) and 23 s (bands at 20 k-points) on 4 vCPUs (Intel Xeon).", "The learned potential PET-OMat, relaxations of the shaken end members, with the choice of their supercell (96 atoms): 43 s on 4 vCPUs (AMD EPYC).", "icet and the learned potential PET-OMat, search for a special quasirandom structure, and its relaxation to start DFT from (96 atoms): 42 s on 4 vCPUs (AMD EPYC).", "HSE06 single point (96 atoms, 8 k-points, spin-polarised): 4.8 min on 32 vCPUs (Intel Xeon).", "Together these used 11 vCPU-hours and 4 s of an H100.", "Its runs, timed or not, include those on its pure end members."]}}